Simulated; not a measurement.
{"formula": "Ba6O5F", "space_group": "C2/m", "property": "optical response and colour of a metal", "method": {"name": "r²SCAN", "program": "dft", "known_error": "In our tests on 21 metals, its reflectance near 633 nm missed the measured one by 4 percentage points in the median, but by 19 to 28 in copper, TiN and AuAl₂, and in an earlier test by 38 in VN."}, "notes": ["The spectrum is that of independent particles, without local fields or spin–orbit coupling. The free electrons' damping isn't calculated, but taken as 0.1 eV. The transitions between bands are smeared by 0.1 eV, and their lifetimes, which would smooth peaks and dips, are left out.", "A reflectance is a flat surface's at normal incidence, and the colour is that of its mirror reflection in daylight. They and ε are means over polarisations. The film is free-standing and has that mean ε, and the sunlight is AM1.5G. The sphere is far smaller than the wavelength, and a value for a range is a mean over photon energy. The dip is the lowest clear local minimum from 390 to 750 nm, and its place is only rough.", "The lowest plasmon is taken as the first energy at which ε₁ rises through zero with an ε₂ under 2, or under 5 if that zero is sharp. The strongest peak of energy loss can lie far higher."], "structure": {"cell": {"a": 6.778, "b": 11.761, "c": 6.774, "beta": 109.51}, "sites": [["Ba", "4i", 0.2412, 0, 0.7593], ["Ba", "8j", 0.2433, 0.1723, 0.2468], ["O", "2a", 0, 0, 0], ["O", "4g", 0, 0.3309, 0], ["O", "4h", 0, 0.1661, 0.5], ["F", "2d", 0, 0.5, 0.5]], "relaxed_in": "r²SCAN", "starting_structure": "a calculated one from the Alexandria database"}, "values": {"unscreened_plasma_energy_of_free_electrons_eV": 2.89, "least_unscreened_plasma_energy_over_polarisations_eV": 2.83, "polarisation_of_plasmon_and_onset": "none, as they are those of the mean ε", "lowest_plasmon_eV": 1.55, "interband_onset_eV": null, "width_of_clear_window_above_plasmon_eV": 3.05, "reflectance_percent": {"450 nm": 7, "550 nm": 3, "633 nm": 1, "650 nm": 1}, "permittivity_at_633_nm": {"ε1": 1.4, "ε2": 0.19}, "dip_in_reflectance": {"wavelength_nm": 680, "reflectance_percent": 0}, "interband_ε2": {"0.5 eV": 0.72, "0.75 eV": 0.24, "1 eV": 0.14, "1.25 eV": 0.09, "1.5 eV": 0.07, "2 eV": 0.08, "3 eV": 0.02, "5 eV": 1.4}, "colour_CIELAB": {"L*": 20, "a*": -4, "b*": -17, "C*": 17}, "sunlight_absorbed_by_an_opaque_piece_percent": 65, "daylight_through_a_10_nm_film_percent": 98, "width_of_hyperbolic_range_eV": 0.0, "absorption_of_a_small_sphere_in_water_um2_per_um3": {"400 to 700 nm": 0.88, "700 to 1350 nm": 31}, "mean_interband_ε2_from_800_to_2500_nm": 0.19}, "ground_state": {"method": "r²SCAN", "program": "dft", "energy_above_hull_meV_per_atom": 24, "magnetic_order": "none"}, "notes_on_the_results": {"notes": ["The free electrons' plasma energy is 2.89 eV (3.0 at 35° from a, 2.9 along b and 2.8 at 15° from c). With the transitions between bands, the lowest plasmon lies at 1.55 eV, where the mean ε₁ rises through zero and ε₂, with the free electrons' part, is 0.30.", "The mean ε₂ of the transitions between bands is already over 1 at 0.3 eV, the lowest energy that is looked at, so no onset is given. But it falls under 1 higher up. Counting only energies below 5 eV, it stays there longest from 0.45 eV, and that stretch ends at 4.60 eV. It stays under 1 from the plasmon up to 4.60 eV, which is a clear window of 3.05 eV.", "Between 0.5 and 5 eV, a small sphere of it in water absorbs with its most prominent peak at 1.12 eV, where its cross-section for each volume is 170 μm² per μm³ and ε is −3.6 + 0.66i. The sphere's plasmon needs ε₁ near −3.5 and a small ε₂.", "The remaining notes are on the crystal's structure and ground state.", "The ground state's Fermi level lies about 0.7 eV above a gap of about 2.4 eV, with 1 electron between them for every 12 atoms."]}, "run_times": {"this_property": ["r²SCAN single point with independent-particle optics (12 atoms, 294 k-points, 103 empty bands): 51 min on 16 vCPUs (AMD EPYC)."]}}